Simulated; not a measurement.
{"formula": "MgGeO3", "space_group": "Pmma", "property": "spin–orbit splittings at the band edges", "method": {"name": "r²SCAN with spin–orbit coupling", "program": "dft", "known_error": "In our tests on 11 semiconductors with no atom heavier than tellurium, r²SCAN's split-off energies were typically 5% under the measured ones (in Carrier and Wei, arXiv:cond-mat/0403409), while its gaps are usually too narrow, and its spin splittings have had only one test against measurement (Sakano et al., arXiv:1205.3005)."}, "notes": ["The bands, and so the gap, were made self-consistent with spin–orbit coupling, with no atom moved.", "The crystal has an inversion, which with time reversal keeps every level twofold, so no band's spins are split.", "Coordinates of k are in the reciprocal axes of the conventional cell.", "The remaining notes are on the crystal's structure and ground state.", "The gap in r²SCAN is typically 20 to 30% too narrow, by our tests."], "caution": "The crystal's structure or ground state is in some doubt; see the notes after the results.", "values": {"r²SCAN_gap_without_the_coupling_eV": 2.81, "r²SCAN_gap_with_the_coupling_eV": 2.81, "valence_top_at": "zone-boundary point k = (0, 0.5, 0.5)", "conduction_bottom_at": "Γ", "valence_spin_splitting_meV": 0, "valence_spin_splitting_coefficient_α_eV_Å": 0, "conduction_spin_splitting_meV": 0, "conduction_spin_splitting_coefficient_α_eV_Å": 0}, "measured": ["Measured on MgGeO3 (Pbca): optical gap 5.68 eV (polycrystal, 295 K, diffuse reflectance)."], "structure": {"cell": {"a": 8.164, "b": 2.983, "c": 4.701}, "sites": [["Mg", "2a", 0, 0, 0], ["Ge", "2f", 0.25, 0.5, 0.4588], ["O", "2e", 0.25, 0, 0.6823], ["O", "4j", 0.0823, 0.5, 0.2365]], "relaxed_in": "r²SCAN", "starting_structure": "a calculated one from the Open Quantum Materials Database"}, "ground_state": {"method": "r²SCAN", "program": "dft", "energy_above_hull_meV_per_atom": 81, "magnetic_order": "none"}, "notes_on_the_results": {"notes": ["Without the coupling, neither edge is a threefold level that lies clear of the other bands, so no split-off energy is given.", "The remaining notes are on the crystal's structure and ground state.", "The crystal lies 81 meV per atom above another structure of this formula, a measured one (COD 9000963) in space group C2/c."]}, "run_times": {"this_property": ["r²SCAN+SOC single point with band energies (10 atoms, 80 k-points, with a search for the band edges over many further k-points): 7 s on 16 vCPUs (AMD EPYC)."]}}